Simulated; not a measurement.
{"formula": "AgCrHfS4", "space_group": "Cm", "property": "lattice thermal conductivity", "of": {"temperature_K": 300}, "method": {"name": "the phonons' Boltzmann equation with three-phonon, four-phonon and isotope scattering but none by spins, and wave-like tunnelling between branches, on forces from r²SCAN", "program": "The DFT code, phono3py 4.13 and FourPhonon 1.3, with our own scripts for the force constants", "known_error": "In our tests near 300 K, some in PBEsol, crystals that were too anharmonic for this method or had imaginary modes came out at 0.3 to 4 times the measured value."}, "notes": ["The crystal is taken as perfectly ordered, and any mixing of its elements on one kind of site, as in a solid solution, would usually lower the conductivity, and greatly if their masses differ widely.", "The forces are those of the antiferromagnetic state that was calculated, at 0 K. Heat that the spins carry is left out, and so is their scattering of phonons. That scattering would lower the lattice's part, above all where the spins are disordered. In our test at 300 K, MnF₂, MnO and MnTe, and NiO and Fe₂O₃ with a U, came out at 0.7 to 1.4 times their measured conductivities, but Cr₂O₃ at 3.4 times.", "Wavevectors q are in the reciprocal axes of the conventional cell.", "The values leave out spin–orbit coupling.", "The remaining notes are on the crystal's structure and ground state.", "r²SCAN can choose the wrong magnetic order, or give one to a crystal that really has none."], "caution": "Some of these results are doubtful; see the notes after them.", "structure": {"cell": {"a": 14.418, "b": 3.602, "c": 6.129, "beta": 116.98}, "sites": [["Ag", "2a", 0, 0, 0], ["Cr", "2a", 0.2532, 0, 0.2894], ["Hf", "2a", 0.7467, 0, 0.767], ["S", "2a", 0.135, 0, 0.4822], ["S", "2a", 0.358, 0, 0.0694], ["S", "2a", 0.6464, 0, 0.0186], ["S", "2a", 0.8591, 0, 0.5501]], "relaxed_in": "r²SCAN", "starting_structure": "a calculated one from the Materials Project"}, "values": {"conductivity_W_per_m_K": null}, "ground_state": {"method": "r²SCAN", "program": "dft", "energy_above_hull_meV_per_atom": 27, "magnetic_order": "antiferromagnetic"}, "notes_on_the_results": {"notes": ["The conductivity isn't settled, since at 300 K the calculated widths of its phonons are on average 9.3% of their frequencies, and we trust this perturbation theory only up to 8%. Without four-phonon scattering, whose calculated rates are unsure once they are so high, the mean width would be 4.3%. The fitted force constants give no imaginary phonon.", "The solution itself came to 0.76 W/(m K), as a mean over directions. That and the figures below may be far off, and count as no values. In our tests, crystals that were too anharmonic mostly came out at 0.4 to 0.9 times their measured conductivities, but CuI at 4 times. The force constants were fitted to the forces in 100 randomly displaced supercells, with Born charges found by perturbation theory with PBEsol+U, on the crystal as relaxed in that, with a U of 2.8 eV on Cr.", "By direction, the solution came to 0.31 W/(m K) along a, 1.47 along b and 0.53 along c, and its principal values are 0.28, 0.54 and 1.47. The lowest lies 9° from the normal to b and c.", "The heat capacity is 1.86 MJ/(m³ K). In displacements as large as classical thermal motion's, the cubic forces are 19% of the harmonic ones. The strongest bonds set that figure, which says little of a loosely held atom. Over all the modes, most of which carry little heat, the phonons' widths are on average 9.3% of their frequencies, and would be 4.3% without four-phonon scattering. Four-phonon collisions make 29% of the scattering of those that carry the heat.", "Half of the heat is carried by phonons below 112 cm⁻¹, and nine tenths below 241, in a spectrum that reaches 359. Half is carried by free paths of over 2.2 nm, in modes that hold 4.9% of the heat capacity. Half is carried by phonons that are faster than 2.0 km/s, and half by those that live longer than 1.00 ps. These medians follow whichever modes still carry the heat, so more scattering can raise them. Those figures are of the mean over directions. In the worst one, half of the heat is carried by modes that hold 0.10% of the heat capacity, and the carriers' velocities have a median component that way of 1.3 km/s, and their lifetimes a median of 3.0 ps. In the best, those are 4.0%, 2.0 km/s and 0.93 ps.", "By frequency, in steps of 50 cm⁻¹ from zero, the shares of the heat are 25, 21, 25, 15, 7 and 5%, with 3% above 300. By branch, counted from the lowest at each wavevector, the first 6 carry 6, 12, 7, 10, 9 and 10%, and the other 15 together 45%.", "These are the 8 modes with the largest shares of the heat on this mesh of 1,530 wavevectors, each with its number of equivalent wavevectors, its frequency, speed and lifetime, and their joint share: branch 2 at q = (0, 1/17, 0), ×2, 15 cm⁻¹, 2.7 km/s, 37 ps, 3.4%; branch 1 at q = (1/45, 0, −1/9), ×2, 14 cm⁻¹, 2.6 km/s, 23 ps, 2.2%; branch 2 at q = (1/5, 1/17, 0), ×4, 18 cm⁻¹, 2.0 km/s, 10 ps, 0.9%; branch 1 at q = (2/9, 0, −1/9), ×2, 9 cm⁻¹, 2.2 km/s, 12 ps, 0.8%; branch 1 at q = (1/5, 0, 0), ×2, 4 cm⁻¹, 1.3 km/s, 44 ps, 0.8%; branch 2 at q = (8/45, 0, 1/9), ×2, 22 cm⁻¹, 2.2 km/s, 16 ps, 0.8%; branch 2 at q = (1/5, 0, 0), ×2, 6 cm⁻¹, 1.3 km/s, 41 ps, 0.7%; branch 4 at q = (2/9, 1/17, −1/9), ×4, 40 cm⁻¹, 4.0 km/s, 1.8 ps, 0.6%. The modes nearest Γ also stand for the longer waves that the mesh misses, so their shares, and those of the lowest frequencies, depend on the mesh. The four-phonon rates are sampled at random, so the lifetime and share of a mode that is scattered mostly that way can be far off.", "It would be 56% higher without four-phonon scattering, the same with one isotope of each element, and 2% lower by relaxation times, which treat every collision as resisting the flow. Tunnelling between modes gives 26% of it, or 0.20 W/(m K), which is left out of the shares of the heat above. Our own correction for the longest sound waves, which phono3py's mesh samples poorly, gives 4% of the conductivity. In grains of 100 nm, whose walls scatter every phonon, it is 0.73 W/(m K), or 96% as much. That includes 0.20 W/(m K) of tunnelling, which was calculated again with the walls' scattering added to the modes' widths. Of the heat in those grains, tunnelling aside, half is carried below 117 cm⁻¹ and nine tenths below 243, and the lowest three branches carry 22%. With tunnelling, the conductivity within such a grain is 0.28 W/(m K) along a, 1.41 along b and 0.51 along c. Tunnelling isn't calculated again for the mean values without four-phonon scattering and with one isotope of each element, but is held at 0.20 W/(m K).", "By the fitted force constants, the lowest optical mode at Γ is 27 cm⁻¹, moving the atoms mostly along b, with 76% of its kinetic energy on Ag and 15% on Hf; and the lowest mode of the waves that double the cell, at the zone-boundary point q = (1, 0, 0), is 13 cm⁻¹, moving the atoms mostly along b, with 66% of its kinetic energy on Ag, 14% on Hf and 13% on S. Under 40 cm⁻¹ the fit can be off by tens of cm⁻¹, and can hide a weak instability. A mode can be low because its atoms are heavy, so these shares needn't show which atom is held most loosely.", "At 300 K its phonons are strongly damped. Heat then also shifts their frequencies, which is left out, and can change the value by a third or more.", "A separate calculation of its harmonic spectrum, by frozen waves, found no imaginary mode at its own wavevectors.", "The remaining notes are on the crystal's structure and ground state.", "Another structure of this formula, one from the Materials Project in space group Imma, lies 23 meV per atom below the crystal.", "Without a U, the gap in r²SCAN of a compound with moments on an open d shell can be several times too narrow."]}, "run_times": {"this_property": ["Drawing of randomly displaced supercells: 1 s on 4 vCPUs (Intel Xeon).", "r²SCAN single point, 104 runs (spin-polarised): from 17 s (42 atoms, 2×2×2 k-mesh) to 77 s (70 atoms, 2×2×2 k-mesh) on 16 vCPUs, summing to 65 min.", "PBEsol+U single point (14 atoms, 40 k-points, spin-polarised): 17 s on 4 vCPUs (AMD EPYC).", "PBEsol+U single point, 2 runs (14 atoms, spin-polarised): 14 s (180 k-points) and 22 s (288 k-points) on 16 vCPUs (AMD EPYC).", "PBEsol+U relaxation (14 atoms, 80 k-points, spin-polarised, 7 steps): 20 s on 16 vCPUs (AMD EPYC).", "PBEsol+U single point with band energies, 4 runs (14 atoms, 180 k-points, spin-polarised): from 14 s (bands at 11 k-points) to 34 s (bands at 127 k-points) on 16 vCPUs (AMD EPYC), summing to 79 s.", "PBEsol+U DFPT permittivity and Born charges with their ground state (14 atoms, 108 k-points, 240-point k-mesh for the density and further k-points of its own for the field's response, spin-polarised): 3.2 min on 16 vCPUs (AMD EPYC).", "phono3py and FourPhonon, phonon Boltzmann transport with three-phonon scattering and randomly sampled four-phonon processes, after a fit of force constants to given forces (7 atoms, 1,530 three-phonon q-points): 6.6 min on 16 vCPUs (AMD EPYC).", "Together these used 21 vCPU-hours."]}}